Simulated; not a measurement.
{"formula": "Pd4Ag3Sn", "space_group": "I4/mmm", "property": "Mössbauer parameters", "of": {"nucleus": "119Sn"}, "method": {"name": "r²SCAN", "program": "dft", "known_error": "In our tests its isomer shifts missed 27 measured ones by 0.12 mm/s on average, and its splittings were typically a quarter off, and too large for tin(II)."}, "notes": ["The parameters are for atoms at rest. Velocities are for the γ ray of 23.87 keV. The splitting has the sign of eQVzz, for the excited level's tabulated quadrupole moment Q of −132 mb (Stone, IAEA, INDC(NDS)-0833, 2021).", "The isomer shift is against CaSnO₃ or SnO₂, from the density at the nucleus by a straight line that is fitted to the measured shifts of 27 sites. How well it ranks similar crystals hasn't been tested.", "Spin–orbit coupling is left out, which can move the gradients at and beside Sn. In our tests it moved some heavy elements' by next to nothing, and Bi's in Bi₂Se₃ by over half."], "structure": {"cell": {"a": 4.635, "c": 12.19}, "sites": [["Pd", "8g", 0, 0.5, 0.1221], ["Ag", "2a", 0, 0, 0], ["Ag", "4e", 0, 0, 0.2474], ["Sn", "2b", 0, 0, 0.5]], "relaxed_in": "r²SCAN", "starting_structure": "a calculated one from the Alexandria database"}, "values": {"sites": {"Sn": {"isomer_shift_mm_per_s": 1.58, "quadrupole_splitting_mm_per_s": -0.24, "Vzz_1e21_V_per_m2": 2.91, "asymmetry": 0, "Vzz_axis": "along c (towards a neighbouring Ag)"}}}, "ground_state": {"method": "r²SCAN", "program": "dft", "energy_above_hull_meV_per_atom": 34, "magnetic_order": "none"}, "notes_on_the_results": {"notes": ["By Löwdin's projections, Sn's valence shell holds 1.40 s and 2.75 p electrons, of which the p orbital along the axis of Vzz holds 0.89 electrons, and the two across it 0.93 each on average. These counts move charge from anions to cations, so they compare only between sites with like neighbours, and to about 0.03 electron. In our tests an imbalance of under 0.2 electron followed the gradient poorly. In a few test crystals an s electron was worth about +3.6 mm/s of shift, and a p electron −0.4."]}, "run_times": {"this_property": ["r²SCAN single point with electric field gradients (8 atoms, 3,087 k-points): 14 s on 16 vCPUs (AMD EPYC).", "r²SCAN single point with electric field gradients (8 atoms, 1,600 k-points): 25 s on 4 vCPUs (AMD EPYC).", "r²SCAN single point (8 atoms, 800 k-points): 31 s on 4 vCPUs (AMD EPYC).", "Together these used 7.5 vCPU-minutes."]}}